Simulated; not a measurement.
{"formula": "V2O3F", "space_group": "Amm2", "property": "magnetic ground state among collinear orders", "method": {"name": "r²SCAN+U (U = 1 eV on V)", "program": "dft", "known_error": "On oxides and halides with a U in our tests, it told rightly whether a magnet has a net moment or is an antiferromagnet in 158 of 184, missed measured ordered moments by 0.3 μB on average, and gave an order to 10 of 11 that really have none. Its competing phases and elements may have used any of our builds. Put on one zero, their energies agreed within 0.13 meV per atom in nine of ten, but about one magnetic run in fifty ended in another state."}, "notes": ["The moments are spins alone, and a site's is that within a sphere whose radius is about 0.4 of its atom's shortest bond.", "A label such as V1 counts that element's sites, in the structure's order.", "In our tests on oxides, the gap in r²SCAN with a U missed measured ones by 0.5 eV on average, and was about as often too wide as too narrow."], "caution": "Some of these results are doubtful; see the notes after them.", "values": {"magnetic_order": "ferromagnetic", "kind_of_order_is_decided_in_this_method": true, "net_moment_μB_per_formula_unit": 3.0, "magnetisation_T": 0.55, "site_moments_μB": {"V1": 0.9, "V2": 1.46, "V3": 1.46, "V4": 0.92, "O1": -0.08, "O2": -0.08, "O3": -0.06, "O4": -0.06}, "list_of_orders": [{"order": "parallel spins", "energy_meV_per_magnetic_atom": 0}, {"order": "spins opposed in half of the V2–V3 pairs at 2.96 Å, none of the V2–V4 pairs at 3.39 Å, half of the V1–V3 pairs at 3.40 Å, half of the V3–V4 pairs at 3.42 Å and half at 3.48 Å", "energy_meV_per_magnetic_atom": 9.8}, {"order": "spins opposed in half of the V2–V3 pairs at 2.96 Å, half of the V2–V4 pairs at 3.39 Å, none of the V1–V3 pairs at 3.40 Å, none of the V3–V4 pairs at 3.42 Å and none at 3.48 Å", "energy_meV_per_magnetic_atom": 12.1}, {"order": "spins opposed in all of the V2–V3 pairs at 2.96 Å, all of the V2–V4 pairs at 3.39 Å, none of the V1–V3 pairs at 3.40 Å, none of the V3–V4 pairs at 3.42 Å and none at 3.48 Å", "energy_meV_per_magnetic_atom": 12.2}]}, "structure": {"cell": {"a": 8.885, "b": 6.28, "c": 6.844}, "sites": [["V", "2a", 0, 0, 0], ["V", "2b", 0.5, 0, 0.4529], ["V", "4c", 0.1671, 0, 0.4469], ["V", "4c", 0.3329, 0, 0.898], ["O", "2a", 0, 0, 0.2524], ["O", "4c", 0.334, 0, 0.6435], ["O", "4e", 0.5, 0.1937, 0.9438], ["O", "8f", 0.1663, 0.1934, 0.9483], ["F", "2a", 0, 0, 0.6419], ["F", "4c", 0.3325, 0, 0.2513]], "relaxed_in": "r²SCAN+U (U = 1 eV on V)", "starting_structure": "a calculated one from the Materials Project"}, "ground_state": {"method": "r²SCAN+U", "program": "dft", "energy_above_hull_meV_per_atom": 2}, "notes_on_the_results": {"notes": ["By their coarse meshes of k-points, the list's energies can be several meV off.", "This is the lowest state found from 30 collinear starts. The list's distances and energies, per V, are from rougher runs with fewer k-points, on the structure relaxed from parallel spins. With the two compared states relaxed and with the full k-points, the best other state lies 4.3 meV per V higher. The list leaves out further states, from +14.9 up.", "The electrons with a U may settle in several states, and this is the lowest that a search found in this cell."]}}